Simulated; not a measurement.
{"formula": "Tm2CdS4", "space_group": "Fd-3m", "property": "lattice thermal conductivity", "of": {"temperature_K": 300}, "method": {"name": "the phonons' Boltzmann equation with three-phonon, four-phonon and isotope scattering, and wave-like tunnelling between branches, on forces from r²SCAN", "program": "Our DFT code, phono3py 4.13 and FourPhonon 1.3, with our own scripts for the force constants", "known_error": "In our test of r²SCAN near 300 K on 44 crystals that are bonded in three dimensions, it lay typically 13% above single crystals' measured values and 50% above polycrystals', and one in ten was off by a factor of 2."}, "notes": ["The crystal is taken as perfectly ordered, and any mixing of its elements on one kind of site, as in a solid solution, would usually lower the conductivity, and greatly if their masses differ widely.", "The conductivity is a mean over directions, for the perfect lattice as it is at 0 K, whether or not that survives to this temperature.", "The force constants were fitted to the forces in 44 randomly displaced supercells, with Born charges found by perturbation theory in our DFT code with r²SCAN.", "The strongest bonds set the cubic forces' share, which says little of a loosely held atom.", "The carriers' medians are weighted by the heat that each mode carries, and that of the free path needn't be the product of the other two. These medians follow whichever modes still carry the heat, so more scattering can raise them.", "Branches are counted from the lowest at each wavevector.", "The phonons' mesh has 729 wavevectors, and a listed mode's share of the heat is that of all its equivalent wavevectors together. The modes nearest Γ also stand for the longer waves that the mesh misses, so their shares, and those of the lowest frequencies, depend on the mesh.", "Tunnelling between branches is in the conductivity, and is left out of the shares of the heat and of the medians.", "The 4f levels of Tm, which scatter phonons and hold heat in a real crystal, are left out.", "Wavevectors q are in the reciprocal axes of the conventional cell.", "Our tests of these vibrations against measurement had no crystal with a partly filled 4f shell in the core.", "The remaining notes are on the crystal's structure and ground state.", "Tm is calculated as trivalent, with its 4f electrons held in the core, so their moment and levels are left out. Its PAW file is pslibrary's, regenerated with an added f projector that was set by agreement with VASP.", "Tm's empty 4f level may really lie below the conduction band, and narrow the gap.", "The gap in r²SCAN is typically 20 to 30% too narrow, by our tests."], "caution": "The crystal's structure or ground state is in some doubt; see the notes after the results.", "structure": {"origin_choice": 2, "cell": {"a": 11.113}, "sites": [["Tm", "16c", 0, 0, 0], ["Cd", "8b", 0.375, 0.375, 0.375], ["S", "32e", 0.2422, 0.2422, 0.2422]], "relaxed_in": "r²SCAN", "starting_structure": "a calculated one from the Materials Project"}, "values": {"conductivity_W_per_m_K": 6.9, "isotopically_pure_conductivity_W_per_m_K": 7.0, "conductivity_in_100_nm_grains_W_per_m_K": 2.8, "frequency_below_which_heat_is_carried_in_100_nm_grains_cm-1": {"50%": 46, "90%": 115}, "percent_of_heat_by_the_lowest_three_branches_in_100_nm_grains": 58, "lattice_thermal_diffusivity_mm2_per_s": 4.4, "isochoric_heat_capacity_MJ_per_m3_K": 1.57, "heat_carriers": {"median_free_path_nm": 170, "median_speed_km_per_s": 2.1, "median_lifetime_ps": 74, "percent_of_heat_capacity_that_carries_half_the_heat": 0.44}, "frequency_below_which_heat_is_carried_cm-1": {"50%": 29, "90%": 89}, "percent_of_heat_by_frequency_cm-1": {"0 to 20": 24, "20 to 40": 40, "40 to 60": 18, "60 to 80": 6, "80 to 100": 6, "100 to 120": 3, "over 120": 3}, "percent_of_heat_by_branch": {"1": 26, "2": 31, "3": 22, "4": 2, "5": 2, "6": 4, "7 to 42": 13}, "modes_that_carry_the_most_heat": [{"branch": 3, "at": "q = (1/9, 1/9, 1/9)", "equivalent_wavevectors": 8, "frequency_cm-1": 26, "speed_km_per_s": 4.5, "lifetime_ps": 150, "percent_of_heat": 10.8}, {"branch": 1, "at": "q = (1/9, 1/9, 1/9)", "equivalent_wavevectors": 8, "frequency_cm-1": 11, "speed_km_per_s": 1.9, "lifetime_ps": 460, "percent_of_heat": 6.1}, {"branch": 2, "at": "q = (1/9, 1/9, 1/9)", "equivalent_wavevectors": 8, "frequency_cm-1": 11, "speed_km_per_s": 1.9, "lifetime_ps": 460, "percent_of_heat": 6.1}, {"branch": 2, "at": "q = (2/9, 0, 0)", "equivalent_wavevectors": 6, "frequency_cm-1": 16, "speed_km_per_s": 2.3, "lifetime_ps": 380, "percent_of_heat": 5.0}, {"branch": 1, "at": "q = (2/9, 0, 0)", "equivalent_wavevectors": 6, "frequency_cm-1": 16, "speed_km_per_s": 2.3, "lifetime_ps": 380, "percent_of_heat": 5.0}, {"branch": 3, "at": "q = (2/9, 0, 0)", "equivalent_wavevectors": 6, "frequency_cm-1": 27, "speed_km_per_s": 4.1, "lifetime_ps": 98, "percent_of_heat": 4.0}, {"branch": 3, "at": "q = (2/9, 2/9, 0)", "equivalent_wavevectors": 12, "frequency_cm-1": 41, "speed_km_per_s": 4.0, "lifetime_ps": 58, "percent_of_heat": 3.7}, {"branch": 3, "at": "q = (1/3, 1/9, 1/9)", "equivalent_wavevectors": 24, "frequency_cm-1": 46, "speed_km_per_s": 3.6, "lifetime_ps": 30, "percent_of_heat": 2.9}], "heat_capacity_weighted_anharmonic_linewidth_percent_of_frequency": 1.6, "cubic_forces_at_classical_thermal_displacements_percent_of_harmonic": 20, "four_phonon_percent_of_heat_carrying_phonons_scattering": 10, "tunnelling_percent_of_conductivity": 3}, "ground_state": {"method": "r²SCAN", "program": "our DFT code", "energy_above_hull_meV_per_atom": 0, "magnetic_order_without_4f_moments": "none"}, "notes_on_the_results": {"notes": ["The conductivity would be 10% higher without four-phonon scattering, and unchanged in the relaxation-time approximation.", "Our own correction for the longest sound waves, which phono3py's mesh samples poorly, gives 17% of the conductivity.", "The grains' walls are taken to scatter every phonon. The conductivity in grains includes 0.15 W/(m K) of tunnelling, which was calculated again with the walls' scattering added to the modes' widths.", "By the fitted force constants, the lowest optical mode at Γ is 50 cm⁻¹, with 87% of its kinetic energy on Tm and 13% on S; and the lowest mode of the waves that double the cell, at L, is 38 cm⁻¹, moving the atoms mostly across the wavevector, with 68% of its kinetic energy on Tm, 19% on S and 13% on Cd. Under 40 cm⁻¹ the fit can be off by tens of cm⁻¹, and can hide a weak instability. A mode can be low because its atoms are heavy, so these shares needn't show which atom is held most loosely.", "A separate calculation of its harmonic spectrum, by frozen waves, found no imaginary mode at its own wavevectors.", "The remaining notes are on the crystal's structure and ground state.", "Learned potentials relaxed some other structures of this formula and put them higher, and DFT didn't calculate them, so one may still be lower."]}, "run_times": {"this_property": ["Drawing of randomly displaced supercells: 1 s on 4 vCPUs (AMD EPYC).", "Our DFT code, r²SCAN single point, 48 runs: from 11 s (42 atoms, 9 k-points) to 37 s (70 atoms, 12 k-points) on 16 vCPUs (AMD EPYC), summing to 16 min.", "Our DFT code, r²SCAN DFPT permittivity and Born charges with their ground state (14 atoms, 4×4×4 k-mesh, 6×6×6 k-mesh for the field's response in a reduced basis): 3.0 min on 16 vCPUs (AMD EPYC).", "phono3py and FourPhonon, phonon Boltzmann transport with three-phonon scattering and randomly sampled four-phonon processes, after a fit of force constants to given forces (14 atoms, 729 three-phonon q-points): 95 s on 16 vCPUs (Intel Xeon).", "Together these used 5.4 vCPU-hours."]}}